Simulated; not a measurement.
{"formula": "Tl2GeBr4", "space_group": "C2/m", "property": "Bader charges", "method": {"name": "r²SCAN+rVV10, with Bader's analysis of the density", "program": "our DFT code", "known_error": "In our tests on over 100 crystals, our DFT code's and VASP's mean charges of an element differed by 0.01 e in the median, and by about 0.3 e at most, in perchlorates, where our DFT code's match a calculation with all the electrons."}, "notes": ["Sites are numbered by element in the order of the structure's list, and are given only where an element's atoms differ by 0.05 e or more.", "A Bader charge is not an oxidation state: in a salt it's usually smaller, and in an alloy it also counts how the atoms share the space.", "Our own script averages the atoms' charges, and gives any maximum of the density on a bond between two like atoms of a non-metal or metalloid to those atoms.", "The values leave out spin–orbit coupling.", "The remaining notes are on the crystal's structure and ground state.", "Without spin–orbit coupling, the gap in r²SCAN+rVV10 of a halide of Tl or Pb is typically about 10% too narrow."], "structure": {"cell": {"a": 12.936, "b": 4.197, "c": 8.931, "beta": 116.94}, "sites": [["Tl", "4i", 0.3485, 0, 0.331], ["Ge", "2a", 0, 0, 0], ["Br", "4i", 0.0657, 0, 0.3431], ["Br", "4i", 0.3419, 0, 0.9441]], "relaxed_in": "r²SCAN+rVV10", "starting_structure": "a calculated one from the Alexandria database"}, "values": {"mean_charges_e": {"Tl": 0.69, "Ge": 1.01, "Br": -0.6}, "charges_of_unlike_sites_e": {"Br1": -0.63, "Br2": -0.57}, "mean_basin_volumes_Å3": {"Tl": 30.4, "Ge": 17.5, "Br": 34.4}}, "ground_state": {"method": "r²SCAN+rVV10", "program": "our DFT code", "energy_above_hull_meV_per_atom": 27, "magnetic_order": "none"}, "run_times": {"this_property": ["Our DFT code, r²SCAN+rVV10 single point with Bader charges (7 atoms, 200 k-points): 23 s on 4 vCPUs (Intel Xeon)."]}}